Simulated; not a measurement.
{"property": "formation energy and charge levels of a defect in a 2D semiconductor or insulator", "host": "monolayer SnSe (puckered)", "formula": "SnSe", "defect": "Al on a site of Sn", "symbol": "Al_Sn", "series": ["Atoms on a site of Sn, in monolayer SnSe, with what is put in changing", "Monolayers with Al on the site of a cation, with the host changing"], "method": "Plane-wave PAW DFT in our DFT code, on a free-standing monolayer that repeats only in its plane, with no symmetry and no vibrations. r²SCAN+rVV10 made 83 rough relaxations in a cell of 48 sites at one k-point, from different sites, remade bonds, random moves and net spins, and from the lowest neutral shapes among 120 relaxations in the learned potential PET-MAD and in another. r²SCAN+rVV10 relaxed the lowest few at each charge in the main cell of 100 sites at Γ, and HSE06, which has no dispersion here, relaxed the lowest few of those, and each charge's shape at the next. r²SCAN+rVV10 also tried HSE06's lowest. rev-vdW-DF2 relaxed only r²SCAN+rVV10's lowest, or failing that HSE06's. Each of these three functionals has its own lattice, which is held. Forces were brought under 0.025 eV/Å. The charges from −2 to +2 were tried. The screened hybrid is a single point on HSE06's structure. It is r²SCAN with a share of exact exchange that follows the sheet's calculated screening, from 7% at short range to 100% at long range. Spin–orbit coupling is only in the values that name it, which are single points with any moment along the normal. Each listed charge's lowest state in the main cell was tested by our DFT code's search for lower electronic states. A charged cell is corrected to a lone defect by our own form of the dielectric-slab correction (after Komsa and others, Phys. Rev. X 4, 031044), with r²SCAN+rVV10's static polarisabilities and the far atoms' potentials.", "lab_check_and_known_error": "This kind missed its lab check for levels, sites and ionisation energies, and passed it for the type of doping. The levels were measured by tunnelling in Mo and W dichalcogenides on substrates, while these sheets are free, and are themselves uncertain by 0.1 to 0.35 eV. With spin–orbit shifts added, HSE06's one-electron levels missed 21 measured depths by 0.30 eV on average (14% of the gap, against a mark of 10%), mostly by being shallower, and ordered 87% of clearly different pairs rightly. Its charge transition levels missed 12 by 0.29 eV (15%), the screened hybrid's by 0.27 (14%), and both ordered only 55% rightly. HSE06 had the measured type of doping in 24 of 26 cases, and the site, shape or spin in 10 of 14, some of them measured on thicker crystals, and two hosts' ionisation energies missed by 3% on average. Before doubtful measurements were set aside those were 25 of 29, 10 of 15 and, for three hosts, 6%. No formation energy was checked against a measurement. In r²SCAN+rVV10, and mostly in Mo and W dichalcogenides, a cell about twice as large moved formation energies and levels by 0.02 eV on average (under 1% of the mean energy or gap), though a shallow carrier's can move by 0.2. In that functional VASP repeated 49 formation energies to 0.02 eV on average (0.7% of their mean size), and 99 levels to under 0.01 eV (0.3% of the gap). In 59 cases from across this kind, a search with three times the starts found an HSE06 state that was over 0.1 eV lower (4% of a typical gap) at 10 of 195 charges, by up to 0.85 eV, though at none in a Mo or W dichalcogenide.", "definitions": "A defect counts as named while its guests stay near their sites and no other atom leaves its own by most of a bond. Other defects of the same atoms, such as swaps, weren't searched in full. Charge transition levels are thermodynamic, between the lowest shapes and spins found at each charge, and include the weakly screened energy of charging a sheet in vacuum. Of the band gaps, only the screened hybrid's and G₀W₀'s have that energy too, so a level just beyond another method's edge (a negative depth) can be inside a free sheet's gap. The screened hybrid's depths can be a few tenths of an eV too large, as its gap is mostly wider than G₀W₀'s and lacks spin–orbit coupling. A substrate or a dielectric would narrow the gap, and make donors and acceptors shallower. A carrier spreads over the cell if its mean weight on the outer half of the atoms is over 60% of that on all. A charge that is only such a carrier isn't counted, and a method that doesn't hold a charge has no value for its levels. A defect that is positive at mid-gap acts as a donor, and one that is negative as an acceptor, while a neutral one may still be a deep trap. There two charges are given where a level lies within 0.1 eV, and a neutral defect's spread carrier counts as given up. The screening length is 2π times the in-plane polarisability. One-electron levels are Kohn–Sham eigenvalues above that method's valence band, aligned by the far atoms with no charge correction. They're among the ten bands on either side of the last filled one, less those that spread over the cell. Without spin or spin–orbit coupling each holds two electrons. HSE06's solid reservoirs have r²SCAN+rVV10's cells, which are scaled to its own minimum unless they hold layers, chains or molecules. In a limit that is rich in one of the host's elements, the monolayer sets the other's, and no further compound is considered. A method in which the monolayer is unstable against its elements has no such limits. Heights count from the bent sheet, and nearest atoms are in Å from the defect's middle, with z along the normal. Moments are Hirshfeld's. A small v is a vacancy.", "notes": ["At the charge +2, r²SCAN+rVV10 didn't hold a further hole at the defect.", "At the charge -2 the atoms ended in HSE06 as another defect than when neutral, or didn't settle, so the levels and the stable charges leave it out."], "host_values": {"lattice_constants_Å": {"HSE06": [4.196, 4.51], "r²SCAN+rVV10": [4.168, 4.492], "rev-vdW-DF2": [4.267, 4.393]}, "bonds_in_HSE06_Å": {"Sn–Se": [2.69, 2.82]}, "band_gap_eV": {"HSE06": 1.6, "screened hybrid": 2.19, "r²SCAN+rVV10": 1.39, "rev-vdW-DF2": 1.01, "r²SCAN+rVV10 with spin–orbit coupling": 1.3, "G₀W₀ from r²SCAN, on HSE06's structure": 2.22}, "valence_band_from_the_vacuum_eV": {"HSE06": -4.77, "screened hybrid": -5.08, "r²SCAN+rVV10": -4.65, "rev-vdW-DF2": -4.53, "r²SCAN+rVV10 with spin–orbit coupling": -4.64}, "static_screening_length_in_r²SCAN+rVV10_Å": 116.7, "carriers_trapped_by_the_perfect_sheet": {"about": "In the same cells and methods, the sheet with no defect was searched for a pair of holes or of electrons that traps itself, from joined atoms and broken bonds, and in HSE06 for a single carrier, from a few distortions. A positive depth means that they are lower trapped than in the band, and a negative one that the state is metastable. No barrier to trapping was calculated, and none of this was checked against a measurement.", "states": [{"carriers": "two electrons", "structure_in_HSE06": "Of the host's atoms, these have drawn together: Se–Sn from 3.37 to 2.87 Å, Se–Sn from 3.37 to 2.95 Å and Sn–Sn from 4.20 to 3.13 Å. Of the host's atoms, these have drawn apart: Se–Sn from 2.82 to 3.43 Å (×2). The sheet bends by 0.4 Å across the cell.", "transition": "(0/-2)", "below_the_conduction_band_eV": {"HSE06": -0.22, "screened hybrid": 0.1, "r²SCAN+rVV10": -0.31}}]}, "formation_energy_eV_per_formula_unit": {"HSE06": -0.79, "r²SCAN+rVV10": -0.65, "rev-vdW-DF2": -0.69}}, "formation_energy_when_neutral_eV": {"from fcc Al and α-Sn": {"HSE06": -0.15, "r²SCAN+rVV10": -0.09, "rev-vdW-DF2": 0.07}, "on the two limits": "They are lower bounds, since a guest's own compounds with the host's elements may form first, which can raise them by several eV.", "Sn-rich, with Al from fcc Al": {"HSE06": -0.15, "r²SCAN+rVV10": -0.09, "rev-vdW-DF2": 0.07}, "Se-rich, with Al from fcc Al": {"HSE06": -0.94, "r²SCAN+rVV10": -0.74, "rev-vdW-DF2": -0.62}}, "charge_with_the_Fermi_level_at_mid_gap": {"HSE06": "+1", "screened hybrid": "+1", "r²SCAN+rVV10": "+1", "rev-vdW-DF2": "+1"}, "charges_stable_within_the_gap": {"HSE06": [1, 0, -1], "screened hybrid": [1, 0, -1]}, "charge_transition_levels": [{"transition": "(+1/0)", "from_the_vacuum_eV": {"HSE06": -3.71, "screened hybrid": -3.81, "r²SCAN+rVV10": -3.81, "rev-vdW-DF2": -3.75, "r²SCAN+rVV10 with spin–orbit coupling": -3.83}, "above_the_valence_band_eV": {"HSE06": 1.06, "screened hybrid": 1.27, "r²SCAN+rVV10": 0.84, "rev-vdW-DF2": 0.78, "r²SCAN+rVV10 with spin–orbit coupling": 0.81}, "below_the_conduction_band_eV": {"HSE06": 0.54, "screened hybrid": 0.92, "r²SCAN+rVV10": 0.54, "rev-vdW-DF2": 0.23, "r²SCAN+rVV10 with spin–orbit coupling": 0.49}}, {"transition": "(0/-1)", "caution": "Some of these results are doubtful; see the notes after them.", "from_the_vacuum_eV": {"HSE06": -3.61, "screened hybrid": -3.62, "r²SCAN+rVV10": -3.59, "rev-vdW-DF2": -3.68, "r²SCAN+rVV10 with spin–orbit coupling": -3.61}, "above_the_valence_band_eV": {"HSE06": 1.17, "screened hybrid": 1.46, "r²SCAN+rVV10": 1.06, "rev-vdW-DF2": 0.85, "r²SCAN+rVV10 with spin–orbit coupling": 1.03}, "below_the_conduction_band_eV": {"HSE06": 0.43, "screened hybrid": 0.73, "r²SCAN+rVV10": 0.33, "rev-vdW-DF2": 0.16, "r²SCAN+rVV10 with spin–orbit coupling": 0.27}, "notes_on_the_results": {"caution": ["At the charge -1 the same atoms were 0.3 eV lower as another defect, in HSE06, which isn't counted."]}}], "agreement_of_the_methods": "HSE06, r²SCAN+rVV10 and rev-vdW-DF2 disagree on the sign of the formation energy from the elements, and span 0.22 eV, or 147% of the largest. HSE06, screened hybrid, r²SCAN+rVV10 and rev-vdW-DF2 agree on its charge at mid-gap. From the vacuum, the 4 functionals' (+1/0) levels span 0.10 eV, or 6% of HSE06's gap. From the vacuum, the 4 functionals' (0/-1) levels span 0.09 eV, or 6% of HSE06's gap.", "states": [{"charge": 1, "method": "HSE06", "net_spin_μB": 0, "structure": "One Al lies 0.79 Å inwards and 0.26 Å sideways from a site of Sn, with 4 Se at 2.39 and 2.44 (×3) Å. Of the host's atoms, these have drawn together: Se–Sn from 3.37 to 2.86 Å. Of the host's atoms, these have drawn apart: Se–Sn from 2.82 to 4.20 Å. The sheet bends by 0.2 Å across the cell.", "Bader_charges_e": ["Al +2.20"], "one_electron_levels_in_the_gap_eV": {"HSE06": [], "r²SCAN+rVV10 with spin–orbit coupling": []}, "charge_correction_eV": 0.41, "nearest_atoms": ["Al 0.00 0.00 0.46", "Se -1.95 -1.30 1.12", "Se 1.18 1.99 1.22", "Se -0.27 0.46 -1.87", "Se 1.75 -1.63 0.94", "Se -2.45 2.74 1.00", "Sn 1.81 2.32 -1.45", "Sn 1.92 -2.24 -1.70", "Sn -2.29 -2.09 -1.51", "Sn 3.93 0.15 1.32", "Sn -2.44 2.42 -1.68", "Sn -4.38 0.25 1.31"], "next_states_found": [{"higher_by_eV": {"HSE06": 0.22}, "net_spin_μB": 0, "structure": "One Al lies 0.75 Å inwards and 0.29 Å sideways from a site of Sn, with 5 Se at 2.41, 2.55 (×2) and 2.60 (×2) Å. Around a taken site of Sn, Se–Se has closed from 4.20 to 3.55 Å. Of the host's atoms, these have drawn together: Se–Sn from 3.37 to 2.94 Å (×2). Of the host's atoms, these have drawn apart: Se–Sn from 2.82 to 3.67 Å and Se–Sn from 2.82 to 3.69 Å. The sheet bends by 0.3 Å across the cell."}]}, {"charge": 0, "method": "HSE06", "net_spin_μB": 1, "structure": "One Se lies 0.49 Å outwards and 1.31 Å sideways from a site of Se, with 1 Al at 2.40 Å and 2 Sn at 2.78 and 2.89 Å. From it, that site's other neighbours are 1 Sn at 3.90 Å. One Al lies 0.71 Å inwards and 0.28 Å sideways from a site of Sn, with 4 Se at 2.38, 2.40, 2.42 and 2.46 Å. Around a taken site of Se, Sn–Sn has closed from 4.20 to 3.25 Å. Those two sites are 3.37 Å apart.", "largest_moments_μB": ["Sn 0.38", "Sn 0.22", "Se 0.06"], "Bader_charges_e": ["Se -1.15", "Al +2.19"], "one_electron_levels_in_the_gap_eV": {"HSE06": ["0.55: up, filled, 64% on Sn, 34% on Se", "1.34: down, empty, 69% on Sn, 29% on Se"], "r²SCAN+rVV10 with spin–orbit coupling": ["0.48: filled", "1.07: empty"]}, "nearest_atoms": ["Se 0.06 0.31 1.70", "Al -1.00 -1.58 0.67", "Sn 1.00 0.97 -0.83", "Se -2.96 -2.88 1.24", "Se -1.18 -1.02 -1.63", "Se 0.83 -3.18 1.06", "Sn 2.83 2.95 0.98", "Sn -1.27 2.87 1.54", "Sn 3.00 -1.39 1.47", "Se -3.43 1.26 1.11", "Sn -3.20 -3.49 -1.44", "Sn 0.97 -3.68 -1.61", "Se -1.11 3.39 -1.12", "Se 3.00 -0.99 -1.19", "Sn -3.29 0.88 -1.57", "Se 5.07 1.33 1.12"], "next_states_found": [{"higher_by_eV": {"HSE06": 0.2}, "net_spin_μB": 1, "structure": "One Se lies 0.46 Å outwards and 1.38 Å sideways from a site of Se, with 1 Al at 2.38 Å and 2 Sn at 2.77 and 2.89 Å. From it, that site's other neighbours are 1 Sn at 3.91 Å. One Al lies 0.74 Å inwards and 0.86 Å sideways from a site of Sn, with 4 Se at 2.38 (×2), 2.41 and 2.46 Å. From it, that site's other neighbours are 1 Se at 4.03 Å. Around a taken site of Se, Sn–Sn has closed from 4.20 to 3.24 Å. Those two sites are 3.38 Å apart. Of the host's atoms, these have drawn together: Se–Sn from 3.37 to 2.86 Å and Se–Sn from 3.37 to 2.87 Å. Of the host's atoms, these have drawn apart: Se–Sn from 2.82 to 3.28 Å."}]}, {"charge": -1, "method": "HSE06", "net_spin_μB": 0, "structure": "One Se lies 0.28 Å beyond the sheet's outer plane of atoms, with 1 Al at 2.38 Å and 2 Sn at 2.82 and 2.84 Å. One Al lies 0.73 Å inwards and 0.31 Å sideways from a site of Sn, with 4 Se at 2.38 (×2), 2.43 and 2.46 Å. A site of Se is empty, and around it Sn–Sn is 3.07, 3.67 and 4.07 Å, against 4.20 Å in the perfect sheet. Those two sites are 3.37 Å apart. Of the host's atoms, these have drawn together: Se–Sn from 3.37 to 2.91 Å and Sn–Sn from 4.20 to 3.07 Å. Of the host's atoms, these have drawn apart: Se–Sn from 2.82 to 3.52 Å.", "Bader_charges_e": ["Se -1.16", "Al +2.19"], "one_electron_levels_in_the_gap_eV": {"HSE06": ["0.74: filled, 71% on Sn, 27% on Se"], "r²SCAN+rVV10 with spin–orbit coupling": ["0.72 (×2): filled"]}, "charge_correction_eV": 0.46, "nearest_atoms": ["Se 0.03 0.27 1.67", "Al -1.00 -1.59 0.61", "Sn 1.18 1.17 -0.74", "Se -1.27 -1.17 -1.71", "Se -2.97 -2.90 1.19", "Se 0.86 -3.15 1.01", "Sn 2.86 2.95 1.11", "Sn -1.19 2.83 1.51", "Sn 3.01 -1.28 1.43", "Se -3.40 1.26 1.07", "Sn -3.13 -3.40 -1.51", "Sn 1.01 -3.63 -1.64", "Se -1.07 3.42 -1.14", "Se 3.05 -0.94 -1.21", "Sn -3.24 0.85 -1.60", "Se 5.13 1.29 1.14"], "next_states_found": [{"higher_by_eV": {"HSE06": 0.05}, "net_spin_μB": 0, "structure": "One Se lies 0.50 Å outwards and 1.39 Å sideways from a site of Se, with 1 Al at 2.37 Å and 2 Sn at 2.79 and 2.91 Å. From it, that site's other neighbours are 1 Sn at 4.13 Å. One Al lies 0.73 Å inwards and 0.37 Å sideways from a site of Sn, with 4 Se at 2.38 (×2), 2.42 and 2.46 Å. Around a taken site of Se, Sn–Sn has closed from 4.20 to 3.34 Å and Sn–Sn has closed from 4.20 to 3.55 Å. Those two sites are 3.37 Å apart. Of the host's atoms, these have drawn together: Se–Sn from 3.37 to 2.83 Å and Sn–Sn from 4.20 to 3.19 Å. Of the host's atoms, these have drawn apart: Se–Sn from 2.82 to 3.29 Å and Se–Sn from 2.82 to 3.57 Å. The sheet bends by 0.2 Å across the cell."}, {"higher_by_eV": {"HSE06": 0.41}, "net_spin_μB": 2, "structure": "One Sn lies 1.38 Å inwards and 0.06 Å sideways from a site of Sn, with 2 Se at 2.71 and 3.01 Å and 2 Sn at 3.09 and 3.11 Å. From it, that site's other neighbours are 1 Se at 3.18 Å. One Se lies 0.79 Å beyond the sheet's outer plane of atoms, bridging two atoms, with 1 Al at 2.38 Å and 2 Sn at 2.71 and 3.02 Å. One Al lies 0.51 Å inwards and 0.60 Å sideways from a site of Sn, with 4 Se at 2.38 (×2), 2.43 and 2.45 Å. From it, that site's other neighbours are 1 Se at 3.90 Å. A site of Se is empty, and around it Sn–Sn is 3.82 Å, against 4.20 Å in the perfect sheet. Of the host's atoms, these have drawn together: Se–Sn from 3.37 to 2.76 Å, Se–Sn from 3.37 to 2.80 Å, Se–Sn from 3.37 to 2.81 Å, Se–Sn from 3.37 to 2.82 Å and Se–Sn from 3.37 to 2.83 Å (×4), among others. Of the host's atoms, these have drawn apart: Se–Sn from 2.82 to 3.33 Å (×2), Se–Sn from 2.82 to 3.34 Å, Se–Sn from 2.82 to 3.35 Å (×3), Se–Sn from 2.82 to 3.36 Å and Se–Sn from 2.82 to 3.40 Å, among others. The sheet bends by 0.3 Å across the cell."}]}], "lowest_neutral_shapes_of_the_search": [{"method": "r²SCAN+rVV10, roughly, in the small cell", "above_the_lowest_eV": 0.0, "net_spin_μB": 1, "structure": "One Se lies 0.54 Å outwards and 1.33 Å sideways from a site of Se, with 1 Al at 2.39 Å and 2 Sn at 2.79 and 2.86 Å. From it, that site's other neighbours are 1 Sn at 3.87 Å. One Al lies 0.73 Å inwards and 0.31 Å sideways from a site of Sn, with 4 Se at 2.38 (×2), 2.42 and 2.46 Å. Those two sites are 3.35 Å apart. Of the host's atoms, these have drawn together: Sn–Sn from 4.23 to 3.17 Å."}, {"method": "r²SCAN+rVV10, roughly, in the small cell", "above_the_lowest_eV": 0.28, "net_spin_μB": 1, "structure": "One Se lies 0.51 Å outwards and 1.36 Å sideways from a site of Se, with 1 Al at 2.37 Å and 2 Sn at 2.77 and 2.93 Å. From it, that site's other neighbours are 1 Sn at 3.84 Å. One Al lies 0.75 Å inwards and 0.84 Å sideways from a site of Sn, with 4 Se at 2.37 (×2), 2.40 and 2.50 Å. From it, that site's other neighbours are 1 Se at 3.99 Å. Those two sites are 3.36 Å apart. Of the host's atoms, these have drawn together: Se–Sn from 3.36 to 2.97 Å and Sn–Sn from 4.23 to 3.17 Å."}, {"method": "r²SCAN+rVV10, roughly, in the small cell", "above_the_lowest_eV": 0.31, "net_spin_μB": 1, "structure": "One Al lies 0.47 Å inwards and 0.17 Å sideways from a site of Sn, with 3 Se at 2.43 and 2.50 (×2) Å."}, {"method": "r²SCAN+rVV10, roughly, in the small cell", "above_the_lowest_eV": 0.33, "net_spin_μB": 1, "structure": "One Al lies 0.82 Å inwards and 0.40 Å sideways from a site of Sn, with 5 Se at 2.41, 2.53 and 2.56 (×3) Å. Around a taken site of Sn, Se–Se has closed from 4.17 to 3.53 Å. Of the host's atoms, these have drawn together: Se–Sn from 3.36 to 2.79 Å and Se–Sn from 3.36 to 2.80 Å (×2). Of the host's atoms, these have drawn apart: Se–Sn from 2.81 to 3.35 Å, Se–Sn from 2.81 to 3.44 Å, Se–Sn from 2.81 to 3.68 Å and Se–Sn from 2.81 to 4.06 Å. The sheet bends by 0.2 Å across the cell."}], "run_times": ["r²SCAN+rVV10 single point in our DFT code (48 atoms): 23 s on 4 vCPUs (AMD EPYC).", "r²SCAN+rVV10 rough relaxations of the search, up to eight in turn, in our DFT code, 20 runs (48 atoms): 59 to 3,296 s each on 4 vCPUs (AMD EPYC 9755).", "relaxations with a learned potential, and not DFT (48 atoms): 2 s on one shared H100.", "relaxations with the learned potential PET-MAD, and not DFT (48 atoms): 96 s on 16 vCPUs (AMD EPYC).", "r²SCAN+rVV10 single point in our DFT code, 6 runs (100 atoms): 43 to 187 s each on 16 vCPUs (AMD EPYC, AMD EPYC 9755, Intel Xeon 6975P-C).", "r²SCAN+rVV10 relaxation in our DFT code, 13 runs (100 atoms): 148 to 1,401 s each on 16 vCPUs (AMD EPYC 9755, Intel Xeon 6975P-C, Intel Xeon Platinum 8488C).", "HSE06 single point in our DFT code (100 atoms): 12 s on one H200.", "HSE06 relaxation in our DFT code, 14 runs (100 atoms): 13 to 49 s each on one H100.", "HSE06 search for a lower electronic state in our DFT code, 5 runs (100 atoms): 33 to 42 s each on one H100.", "r²SCAN+rVV10 search for a lower electronic state in our DFT code, 5 runs (100 atoms): 291 to 625 s each on 16 vCPUs (AMD EPYC 9755, Intel Xeon 6975P-C).", "screened hybrid single point in our DFT code (100 atoms): 36 s on one H200.", "screened hybrid single point with a search for a lower electronic state in our DFT code, 4 runs (100 atoms): 46 to 124 s each on one H100.", "rev-vdW-DF2 single point in our DFT code (100 atoms): 33 s on 16 vCPUs (AMD EPYC).", "rev-vdW-DF2 relaxation with a search for a lower electronic state in our DFT code, 4 runs (100 atoms): 104 to 324 s each on 16 vCPUs (Intel Xeon 6975P-C).", "r²SCAN+rVV10 spin–orbit single point in our DFT code (100 atoms): 15 s on one H200.", "r²SCAN+rVV10 spin–orbit single point with a search for a lower electronic state in our DFT code, 4 runs (100 atoms): 14 to 37 s each on one H100."]}